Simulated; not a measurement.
{"formula": "CuHg2AlSe4", "space_group": "I-4", "property": "point defect", "of": {"defect": "interstitial H"}, "method": {"name": "r²SCAN+rVV10 supercell at one k-point, searched from several starting structures in PBEsol, corrected for its size, and set against HSE06's band edges", "program": "VASP 6.6.1, with our DFT code for the band edges and the permittivity, and pydefect 0.10.1 for the correction", "known_error": "Hydrogen's levels were 0.07 eV from measured ones on average in eight semiconductors; formation energies were 0.5 eV off for Schottky and Frenkel pairs, nearly all in halides, and a like calculation of neutral oxygen vacancies was 0.8 eV off."}, "notes": ["Charges from +1 to −1 were calculated, in a supercell of 48 atoms whose images lie 10.9 Å apart. There, at one mean-value k-point, away from Γ, VASP relaxed eleven defect structures with PBEsol, and then, with r²SCAN+rVV10, the best at each charge that the defect held. A relaxation stops, often at its first step in the second functional, once it is predicted to gain under 4 meV more in the first or 8 meV in the second, and that gain is counted. One that runs out of steps may have up to 50 meV left. The size correction (after Kumagai and Oba) uses a static permittivity of 16.1 to 18.8 by axis, from our DFT code's perturbation theory with r²SCAN. That functional gives this crystal a direct gap of only 0.18 eV, so the permittivity is a rough one, from a coarse k-mesh that avoids the points of high symmetry.", "H₂ is taken as no richer than at 1000 K and 1 bar, and all else is at 0 K.", "The remaining notes are on the crystal's structure and ground state.", "r²SCAN+rVV10 puts Cu's and Ag's filled d levels too high, so such a compound's gap is typically 0.6 to 1.1 eV too narrow, and can close."], "caution": "Some of these results are doubtful; see the notes after them.", "values": {"host_band_gap_eV": 0.87, "stable_charges": [1, 0], "transition_levels": [{"charges": "+1/0", "above_valence_band_eV": 0.87, "below_conduction_band_eV": 0.0, "kind": "shallow donor"}], "formation_energy_with_fermi_level_at_valence_band_top_eV": {"+1": 0.78, "0": 1.65, "-1": 3.09}, "formation_energy_with_fermi_level_in_mid_gap_eV": 1.22, "growth_for_these_energies": {"favours_the_defect": "most", "chemical_potentials_from_elements_at_0_K_eV": {"H": -0.71}, "in_equilibrium_with": ["H₂ gas at 1000 K and 1 bar"]}}, "structure": {"cell": {"a": 5.887, "c": 11.466}, "sites": [["Cu", "2a", 0, 0, 0], ["Hg", "2b", 0, 0, 0.5], ["Hg", "2c", 0, 0.5, 0.25], ["Al", "2d", 0, 0.5, 0.75], ["Se", "8g", 0.21, 0.2506, 0.8758]], "relaxed_in": "r²SCAN+rVV10", "starting_structure": "a calculated one from the Alexandria database"}, "ground_state": {"method": "r²SCAN+rVV10", "program": "our DFT code", "energy_above_hull_meV_per_atom": 7, "magnetic_order": "none"}, "notes_on_the_results": {"notes": ["Aligned by the mean electrostatic potential, HSE06's valence-band top lies 0.49 eV below r²SCAN+rVV10's, and its conduction-band bottom 0.23 eV above r²SCAN+rVV10's, whose gap is 0.16 eV with the supercell's settings. These values leave out spin–orbit coupling, which narrows the ground state's gap by 0.05 eV. Unless it is said below, a deep level stays put while those edges move, so its depth changes by that edge's shift.", "The level (+1/0) is shallow: no deeper state of its electron was found by a search that began in PBEsol, and a hydrogen-like model with a calculated band mass of 0.075 free-electron masses binds it by under 0.01 eV. No negative state was found to be stable in the gap (though the crossing (+1/−1) lies only 0.28 eV inside the conduction band).", "At a charge of +1, it has 1 Se at 1.54 Å and 1 Cu at 1.82 Å.", "At a charge of −1 it or the atoms near it can rearrange, but the best such structure that was found misses being stable by 0.56 eV where it comes nearest: it has 1 Al at 1.60 Å.", "Only its likeliest places were calculated, so a lower one may have been missed. With so narrow a gap in r²SCAN the bands are far from parabolic, so the band mass is rough, and so is a shallow level's depth. Only the nearest neighbours are listed, so longer bonds may be left out."]}, "run_times": {"this_property": ["Our DFT code, r²SCAN single point, 2 runs (8 atoms): 8 s (4×4×4 k-mesh) and 17 s (200 k-points) on 4 vCPUs (AMD EPYC).", "Our DFT code, r²SCAN single point with band energies, 4 runs (8 atoms): from 13 s (128 k-points, bands at 3 k-points) to 29 s (128 k-points, bands at 97 k-points) on 4 vCPUs (AMD EPYC), summing to 69 s.", "Our DFT code, HSE06 single point with band energies, 2 runs (8 atoms, 75 k-points): 59 s (bands at 1 k-point) and 81 s (bands at 3 k-points) on 16 vCPUs (AMD EPYC).", "Our DFT code, HSE06 single point (8 atoms, 75 k-points): 58 s on 16 vCPUs (AMD EPYC).", "Our DFT code, r²SCAN DFPT permittivity and Born charges with their ground state (8 atoms, 4×4×4 k-mesh): 3.1 min on 16 vCPUs (AMD EPYC).", "Our DFT code, r²SCAN DFPT Γ-point phonons with their ground state (8 atoms, 4×4×4 k-mesh): 12 min on 16 vCPUs (AMD EPYC).", "pydefect, finite-size charge corrections, 11 runs: 2 to 3 s each on 4 vCPUs (Intel Xeon), summing to 24 s.", "Its runs, timed or not, include those on the perfect crystal, and any on an element, but not those behind its hull of competing phases."]}}